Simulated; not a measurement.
{"material": "amorphous La₅₆Al₃₀Hf₁₄ oxide", "family": "amorphous high-κ oxides", "design": {"base": "La", "second": "Al", "second_percent": 30, "third": "Hf", "third_percent": 14, "fourth": null, "fourth_percent": 0, "nitrogen": 0}, "nominal_atomic_percent": {"Al": 11.67, "Hf": 5.45, "La": 21.79, "O": 61.09}, "method": "One cell of this glass, which learned potentials quenched from the melt and DFT then relaxed. One cell's values scatter about the glass's. Springs kept the hot anions from pairing. So fast a quench leaves more disorder than a real glass has, and the composition may really crystallise or unmix. VASP then calculated the cells in r²SCAN+rVV10 at one k-point, without spin. A cell counts as relaxed if no force is over 0.15 eV/Å. A learned potential proposes how the ions follow a strain or a field, and directions in which it slides are pinned. That can leave one cell's modulus a fifth too high. The moduli are Voigt's averages, an upper bound. Neighbours are counted within 1.32 times the cation's usual distance to its three nearest anions, and their means are over the cations. The mean bond length averages each kind of bond's median. The formation energy is from the elements' crystals and molecules, whose runs had their own cutoff and k-meshes, with no correction. The electrons' responses are plain r²SCAN's. The spectrum is of independent electrons on a finer mesh, with the empty bands raised by HSE06's shift. Tauc's line is fitted where α is 30,000 to 200,000 per cm, and no gap is given where it ends well below the cells' lowest transitions. The index is at 633 nm, from ε∞ in a finite field, with that spectrum's dispersion.", "check_against_measurements": {"summary": "Against measurements on dense films and bulk glasses of oxides and oxynitrides, this method's mean error, and its root-mean-square error in a change, were: density 1% low and 5% (45 cases); Young's modulus 18% low and 21% (29 cases); index 1% high and 3% (34 cases); dielectric constant κ 3% low and 37% (76 cases); Tauc gap 13% low and 23% (31 cases, and 1 with no value). Over amorphous materials of all sorts, they were 1% high and 2% for 50 bond lengths, and 1% high and 13% for 53 coordination numbers. No formation energy or thermal conductivity was compared.", "properties": {"density": {"bar": "met", "least_change_taken_as_resolved": "12%"}, "Young's modulus": {"bar": "missed, with an error in a change of 21% (23% among films), against a bar of 11% and 64% for predicting no change", "least_change_taken_as_resolved": "26%"}, "refractive index": {"bar": "missed, with an error in a change of 4.1% among films, against a bar of 3.5% and 19% for predicting no change", "least_change_taken_as_resolved": "7%"}, "dielectric constant κ": {"bar": "missed, with an error in a change of 37% (45% among films), against a bar of 15% and 90% for predicting no change", "least_change_taken_as_resolved": "57%"}, "Tauc gap": {"bar": "missed, with an error in a change of 23%, against a bar of 9% and 39% for predicting no change", "least_change_taken_as_resolved": "26%"}, "mean bond length": {"bar": "missed, with an error in a change of 2.7% among films, against a bar of 2% and 22% for predicting no change", "least_change_taken_as_resolved": "4%"}, "mean coordination number": {"bar": "missed, with an error in a change of 13% (15% among films), against a bar of 10% and 69% for predicting no change", "least_change_taken_as_resolved": "17%"}}}, "known_limit": "In the comparison with measurements, five of nine films with much La or Zr had a calculated κ of 1.6 to 1.8 times the measured one, though two of LaLuO₃ had a third too little. So a rise in κ that comes from adding either may not be real.", "atoms_in_the_cell": {"Al": 12, "Hf": 5, "La": 22, "O": 61}, "density_g_per_cm3": 5.727, "youngs_modulus_gpa": 97.059, "mean_coordination": 5.744, "mean_bond_length_angstrom": 2.261, "formation_energy_ev_per_atom": -3.593, "static_dielectric_constant": 16.028, "refractive_index": 1.941, "tauc_gap_ev": 5.315, "bulk_modulus_gpa": 88.088, "shear_modulus_gpa": 36.867, "electronic_dielectric_constant": 3.669, "hse06_gap_between_levels_at_gamma_ev": 5.148, "failures": [], "structure_from_the_learned_potential": {"cubic_cell_side_angstrom": 11.494, "positions_angstrom": {"Al": [[1.274, 5.989, 7.675], [7.777, 6.527, 5.562], [5.133, 11.373, 5.454], [1.742, 2.591, 7.254], [10.932, 4.195, 8.345], [6.463, 10.0, 1.315], [7.78, 0.884, 6.031], [9.335, 6.686, 8.645], [11.363, 3.263, 2.775], [3.187, 0.966, 9.58], [4.494, 10.267, 8.395], [1.431, 9.727, 8.858]], "Hf": [[1.878, 1.922, 4.194], [9.985, 1.597, 8.728], [6.226, 4.939, 2.429], [0.75, 8.827, 2.394], [6.738, 1.726, 2.847]], "La": [[8.951, 3.703, 5.096], [0.69, 6.465, 10.871], [5.138, 3.574, 5.504], [10.768, 7.865, 5.577], [6.448, 1.258, 10.991], [7.155, 3.864, 8.355], [7.81, 9.38, 7.358], [3.289, 3.523, 1.455], [9.878, 9.66, 10.912], [9.377, 3.557, 0.228], [7.192, 6.837, 11.004], [9.496, 6.439, 2.469], [2.278, 6.142, 4.065], [4.761, 7.086, 7.609], [9.15, 10.414, 3.271], [3.808, 7.485, 0.033], [2.641, 9.405, 5.76], [3.546, 10.848, 2.457], [5.472, 7.986, 3.739], [11.148, 11.429, 5.857], [0.884, 0.862, 0.1], [3.711, 4.206, 9.53]], "O": [[8.876, 7.212, 7.059], [5.801, 9.107, 8.418], [1.262, 6.771, 6.156], [0.642, 9.786, 7.21], [2.77, 5.25, 0.012], [4.613, 10.085, 4.388], [9.628, 3.491, 7.459], [1.481, 3.921, 3.164], [7.736, 5.172, 1.075], [10.359, 5.753, 0.41], [3.093, 9.126, 8.437], [4.687, 0.049, 9.598], [6.963, 3.522, 3.801], [2.632, 1.518, 2.416], [7.252, 4.999, 6.203], [11.397, 9.765, 4.056], [8.07, 1.758, 1.347], [1.068, 4.219, 7.604], [2.454, 6.303, 8.869], [5.182, 1.316, 4.4], [7.548, 10.089, 11.454], [9.12, 0.518, 7.176], [2.998, 2.202, 8.364], [8.253, 1.05, 4.301], [7.052, 2.377, 6.502], [4.828, 4.685, 7.54], [4.107, 11.021, 6.838], [1.689, 7.656, 0.999], [2.536, 8.623, 3.424], [4.882, 9.207, 1.251], [5.877, 0.145, 1.759], [2.618, 2.919, 5.737], [0.278, 1.613, 7.404], [11.372, 2.623, 1.165], [11.03, 6.011, 8.463], [10.487, 0.267, 10.115], [9.236, 9.728, 5.442], [5.305, 6.421, 9.929], [5.6, 3.03, 1.649], [9.898, 4.159, 2.904], [10.957, 3.191, 9.765], [0.154, 7.061, 3.431], [8.319, 2.136, 9.725], [8.456, 5.451, 9.526], [9.406, 6.12, 4.853], [5.685, 3.152, 10.043], [0.432, 8.75, 9.942], [6.707, 11.041, 6.118], [3.862, 7.303, 5.452], [5.368, 6.488, 1.404], [4.363, 4.858, 3.473], [11.37, 2.006, 4.108], [2.966, 1.944, 11.06], [1.347, 10.547, 1.461], [10.252, 8.885, 1.63], [6.626, 7.845, 5.895], [1.948, 0.086, 4.866], [7.308, 9.25, 2.686], [7.135, 6.284, 3.699], [1.863, 11.301, 9.592], [8.873, 8.1, 9.574]]}}, "structure_relaxed_by_dft": {"cubic_cell_side_angstrom": 11.502, "positions_angstrom": {"Al": [[1.266, 5.98, 7.669], [7.777, 6.514, 5.539], [5.139, 11.39, 5.457], [1.753, 2.587, 7.274], [10.94, 4.181, 8.341], [6.477, 9.895, 1.354], [7.789, 0.885, 6.054], [9.361, 6.694, 8.597], [11.344, 3.253, 2.777], [3.205, 0.979, 9.586], [4.51, 10.308, 8.383], [1.45, 9.742, 8.852]], "Hf": [[1.866, 1.964, 4.198], [9.976, 1.591, 8.772], [6.239, 4.933, 2.407], [0.765, 8.844, 2.412], [6.76, 1.704, 2.857]], "La": [[8.956, 3.699, 5.067], [0.703, 6.457, 10.857], [5.151, 3.594, 5.495], [10.795, 7.868, 5.577], [6.346, 1.426, 11.048], [7.185, 3.881, 8.34], [7.808, 9.358, 7.326], [3.29, 3.544, 1.466], [9.927, 9.613, 10.919], [9.372, 3.582, 0.244], [7.217, 6.949, 10.975], [9.491, 6.477, 2.453], [2.258, 6.142, 4.045], [4.735, 7.124, 7.624], [9.142, 10.413, 3.31], [3.802, 7.499, 0.079], [2.618, 9.442, 5.742], [3.57, 10.889, 2.48], [5.434, 7.967, 3.765], [11.163, 11.464, 5.874], [0.918, 0.863, 0.113], [3.702, 4.258, 9.502]], "O": [[8.883, 7.192, 7.006], [5.813, 9.147, 8.401], [1.244, 6.726, 6.133], [0.642, 9.798, 7.217], [2.728, 5.23, 11.491], [4.598, 10.097, 4.409], [9.639, 3.479, 7.444], [1.451, 3.926, 3.162], [7.73, 5.213, 1.062], [10.352, 5.814, 0.383], [3.109, 9.158, 8.406], [4.72, 0.082, 9.594], [6.972, 3.509, 3.777], [2.637, 1.536, 2.426], [7.27, 4.976, 6.176], [11.467, 9.76, 4.106], [8.09, 1.764, 1.353], [1.092, 4.207, 7.66], [2.459, 6.331, 8.843], [5.194, 1.297, 4.361], [7.548, 9.515, 0.034], [9.118, 0.529, 7.211], [3.013, 2.223, 8.387], [8.275, 1.061, 4.319], [7.029, 2.37, 6.498], [4.869, 4.715, 7.535], [4.101, 11.075, 6.838], [1.66, 7.628, 1.022], [2.558, 8.624, 3.421], [4.855, 9.2, 1.329], [5.977, 0.084, 1.71], [2.616, 2.938, 5.754], [0.285, 1.615, 7.455], [11.367, 2.594, 1.172], [11.041, 6.006, 8.439], [10.49, 0.264, 10.166], [9.268, 9.76, 5.463], [5.283, 6.526, 9.944], [5.616, 2.983, 1.619], [9.887, 4.169, 2.863], [10.926, 3.204, 9.781], [0.15, 7.074, 3.436], [8.289, 2.125, 9.746], [8.449, 5.499, 9.484], [9.401, 6.133, 4.807], [5.691, 3.302, 10.093], [0.471, 8.76, 9.952], [6.71, 11.053, 6.117], [3.84, 7.288, 5.466], [5.31, 6.473, 1.454], [4.35, 4.802, 3.462], [11.352, 2.035, 4.143], [3.031, 1.931, 11.083], [1.374, 10.558, 1.468], [10.278, 8.917, 1.659], [6.616, 7.818, 5.898], [1.937, 0.128, 4.869], [7.297, 9.257, 2.799], [7.111, 6.258, 3.701], [1.887, 11.312, 9.599], [8.956, 8.145, 9.478]]}}, "run_times": ["melt and quench on the learned potential PET-MAD-S 1.6 (with VASP's single points, to correct its pressure), 6 runs (98 to 103 atoms): 7,008 to 8,843 s each on 4 vCPUs (AMD EPYC).", "r²SCAN+rVV10 relaxation in VASP, 6 runs (98 to 103 atoms): 490 to 2,051 s each on 16 vCPUs (AMD EPYC).", "r²SCAN response to a field in VASP, 4 runs (98 to 103 atoms): 2,110 to 4,389 s each on 16 vCPUs (AMD EPYC).", "r²SCAN+rVV10 force constants in VASP, 4 runs (98 to 103 atoms): 1,146 to 1,860 s each on 16 vCPUs (AMD EPYC).", "r²SCAN+rVV10 elastic constants in VASP, 6 runs (98 to 103 atoms): 1,382 to 3,424 s each on 16 vCPUs (AMD EPYC, Intel Xeon).", "HSE06 levels in VASP, 4 runs (98 to 103 atoms): 311 to 562 s each on 16 vCPUs (AMD EPYC, Intel Xeon).", "r²SCAN optical spectrum in VASP, 4 runs (98 to 103 atoms): 703 to 1,565 s each on 16 vCPUs (AMD EPYC, Intel Xeon).", "r²SCAN response to a field in VASP (again, by damped steps, as the Born charges had missed their sum rule) (98 atoms): 4,381 s on 16 vCPUs (AMD EPYC)."]}